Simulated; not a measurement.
{"formula": "La2FeAuC", "space_group": "P4/mmm", "property": "optical response and colour of a metal", "method": {"name": "r²SCAN", "program": "dft", "known_error": "In our tests on 21 metals, its reflectance near 633 nm missed the measured one by 4 percentage points in the median, but by 19 to 28 in copper, TiN and AuAl₂, and in an earlier test by 38 in VN."}, "notes": ["The spectrum is that of independent particles, without local fields or spin–orbit coupling. The free electrons' damping isn't calculated, but taken as 0.1 eV. The transitions between bands are smeared by 0.1 eV, and their lifetimes, which would smooth peaks and dips, are left out.", "A reflectance is a flat surface's at normal incidence, and the colour is that of its mirror reflection in daylight. They and ε are means over polarisations. The film is free-standing and has that mean ε, and the sunlight is AM1.5G. The sphere is far smaller than the wavelength, and a value for a range is a mean over photon energy.", "r²SCAN puts the filled d bands of Au too high, so any transitions from them begin too low, in a true metal by some tenths of an eV. These are the figures of the magnetic order that is given, and can change much with that order. The plasma energy and colour can be far off if the moments are false. r²SCAN misplaces the f levels of La, so the transitions from or to them are unreliable.", "The lowest plasmon is taken as the first energy at which ε₁ rises through zero with an ε₂ under 2, or under 5 if that zero is sharp. The strongest peak of energy loss can lie far higher. Over 8 eV ε₁ often grazes zero, so the plasmon can be many eV wide, and another zero could have counted. Its energy hasn't been tested against measurement.", "The remaining notes are on the crystal's structure and ground state.", "r²SCAN puts the magnetic metals Cr, Fe and Co too low in energy beside many of their compounds, so one that has been made can seem unstable, most of all where that element is among its competing phases.", "r²SCAN can give a metal moments that are too large, or that the real one lacks, and can choose the wrong order."], "values": {"unscreened_plasma_energy_of_free_electrons_eV": 2.62, "least_unscreened_plasma_energy_over_polarisations_eV": 2.54, "polarisation_of_plasmon_and_onset": "none, as they are those of the mean ε", "lowest_plasmon_eV": 12.1, "interband_onset_eV": null, "reflectance_percent": {"450 nm": 48, "550 nm": 49, "633 nm": 51, "650 nm": 52}, "permittivity_at_633_nm": {"ε1": -1.0, "ε2": 16}, "interband_ε2": {"0.5 eV": 50, "0.75 eV": 28, "1 eV": 29, "1.25 eV": 19, "1.5 eV": 20, "2 eV": 16, "3 eV": 7.5, "5 eV": 7.8}, "plasmonic_quality_−ε1/ε2_at_633_nm": 0.06, "colour_CIELAB": {"L*": 76, "a*": 0, "b*": 2, "C*": 2}, "sunlight_absorbed_by_an_opaque_piece_percent": 47, "daylight_through_a_10_nm_film_percent": 31, "width_of_hyperbolic_range_eV": 0.0, "absorption_of_a_small_sphere_in_water_um2_per_um3": {"400 to 700 nm": 23, "700 to 1350 nm": 6.8}, "mean_interband_ε2_from_800_to_2500_nm": 26}, "structure": {"cell": {"a": 5.359, "c": 3.776}, "sites": [["La", "2e", 0, 0.5, 0.5], ["Fe", "1a", 0, 0, 0], ["Au", "1c", 0.5, 0.5, 0], ["C", "1b", 0, 0, 0.5]], "relaxed_in": "r²SCAN", "starting_structure": "a calculated one from the Alexandria database"}, "ground_state": {"method": "r²SCAN", "program": "dft", "energy_above_hull_meV_per_atom": 55, "magnetic_order": "antiferromagnetic"}, "notes_on_the_results": {"notes": ["The free electrons' plasma energy is 2.62 eV (2.7 across c and 2.5 along c). The mean ε₁ first rises through zero at 1.25 eV, but with an ε₂ of 19 that is too damped to count as a plasmon. The lowest zero that is sharp, or has little loss, is the plasmon at 12.10 eV.", "Up to 8 eV, the mean ε₂ of the transitions between bands has a local peak of 8.1 at 4.9 eV. It is already over 1 at 0.3 eV, the lowest energy that is looked at, so no onset is given. A clear window, in which it stays under 1 just above the plasmon, is looked for only where the plasmon lies under 5 eV.", "At 633 nm, depending on the polarisation, it reflects 50% across c and 54% along c, a contrast of 4 points.", "Between 0.5 and 5 eV, a small sphere of it in water absorbs with its most prominent peak at 3.32 eV, where its cross-section for each volume is 48 μm² per μm³ and ε is −1.6 + 5.2i for the polarisation that absorbs most. The sphere's plasmon needs ε₁ near −3.5 and a small ε₂.", "From 5.68 eV to 6.43 eV, ε₁ is negative for one polarisation and positive for another, and that is the widest of several such stretches. But to count as hyperbolic it has to be larger in size than ε₂ in both, and no such range is 0.05 eV wide. Within that stretch it comes nearest at 6.07 eV, where ε is 1.3 + 6.3i across c and −1.4 + 6.7i along c."]}, "run_times": {"this_property": ["r²SCAN single point with independent-particle optics (10 atoms, 392 k-points, 196-point k-mesh for the optics, 182 bands, k·p interpolation between the k-points, spin-polarised): 3.4 min on 4 vCPUs (AMD EPYC)."]}}